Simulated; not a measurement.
{"formula": "RbAgSeCl6", "space_group": "P312", "property": "relaxed structure and formation energy", "method": {"name": "r²SCAN+rVV10", "program": "dft"}, "notes": ["The hull is built from a list of measured and predicted phases of these elements, in the same method. Most of those were relaxed by a learned potential and then loosely by DFT, which in a few left the potential's cell as it was.", "In our tests the cohesive energies of 22 transition metals missed by 0.4 eV per atom on average, and a compound carries its elements' errors in proportion.", "The formation energy is relative to bcc Rb, fcc Ag, trigonal Se and Cl₂ molecules.", "Our list of phases has no other structure of this formula, so none was compared.", "r²SCAN+rVV10 puts Cu's and Ag's filled d levels too high, so such a compound's gap is typically 1 to 2 eV too narrow, and can close."], "structure": {"cell": {"a": 6.798, "c": 6.816}, "sites": [["Rb", "1a", 0, 0, 0], ["Ag", "1d", "1/3", "2/3", 0.5], ["Se", "1f", "2/3", "1/3", 0.5], ["Cl", "6l", 0.3873, 0.0331, 0.7063]], "relaxed_in": "r²SCAN+rVV10", "before_relaxation": {"source": "a calculated one from the Alexandria database", "space_group": "C2", "cell": {"a": 7.021, "b": 11.914, "c": 7.068, "beta": 91.07}, "sites": [["Rb", "2a", 0, 0, 0], ["Ag", "2b", 0, 0.6714, 0.5], ["Se", "2b", 0, 0.3371, 0.5], ["Cl", "4c", 0.1237, 0.4887, 0.7042], ["Cl", "4c", 0.1541, 0.1992, 0.7029], ["Cl", "4c", 0.213, 0.8282, 0.691]]}}, "values": {"formation_energy_eV_per_atom": -0.915, "energy_above_hull_meV_per_atom": 84, "cohesive_energy_eV_per_atom": 2.53, "band_gap_eV": 2.2, "gap_is_direct": false, "least_direct_gap_eV": 2.21, "density_g_per_cm3": 2.95, "volume_Å3_per_atom": 30.31, "magnetic_order": "none", "dimensions_of_bonding": 3, "is_polar": false, "nearest_neighbours_Å": {"Se–Cl": 2.42, "Ag–Cl": 2.72, "Rb–Cl": 3.22}, "neighbours": {"Rb": "6 Cl at 3.22 Å [RbCl₆ octahedron, angles 86 to 99°]", "Ag": "6 Cl at 2.72 Å [AgCl₆ octahedron, angles 75 to 96°]", "Se": "6 Cl at 2.42 Å [SeCl₆ octahedron, angles 86 to 95°]", "Cl": "1 Se at 2.42 Å, 1 Ag at 2.72 Å (Se–Cl–Ag 99°) and 1 Rb at 3.22 Å"}, "lowest_mixture_of_other_formulas": [{"formula": "Rb2SeCl6", "space_group": "Fm-3m", "share_of_atoms": 0.5, "formation_energy_eV_per_atom": -1.407, "structure_is_from": "the Materials Project"}, {"formula": "SeCl4", "space_group": "C2/c", "share_of_atoms": 0.278, "formation_energy_eV_per_atom": -0.523, "structure_is_from": "the Materials Project"}, {"formula": "AgCl", "space_group": "Fm-3m", "share_of_atoms": 0.222, "formation_energy_eV_per_atom": -0.673, "structure_is_from": "the Materials Project"}], "energy_above_that_mixture_meV_per_atom": 84}, "notes_on_the_results": {"notes": ["DFT reaches this structure both by itself and after a learned potential has taken the relaxation's first steps. No distortion of lower symmetry was looked for, except any that an order of spins or orbitals brings, so the crystal may be unstable against one.", "The crystal's relaxation began in space group C2 with 9 atoms in the primitive cell, and ended within 0.03 Å of the higher symmetry of space group P312.", "Through its 6 Cl, Ag shares edges with 3 Se. Through its 6 Cl, Se shares edges with 3 Ag. That count leaves out Rb.", "No moments survive from a start with parallel spins.", "The band gap is indirect, from a point near k = (0, 0, 0.36) to a point near k = (0.34, 0.33, 0.26). The least direct gap lies at a point near k = (0.33, 0.33, 0.25). Here k is in the reciprocal axes of the conventional cell."], "on_the_method": {"known_error": "On compounds with a large volume per atom in our tests, it missed measured formation enthalpies by 0.06 eV per atom and volumes by 1.7% on average. Its competing phases and elements may have used any of our builds. Put on one zero, their energies agreed within 0.13 meV per atom in nine of ten, but about one magnetic run in fifty ended in another state."}}, "run_times": {"relaxation_and_ground_state": ["The learned potential PET-MAD, first guess at the structure, which DFT may not use (9 atoms): 13 s on 4 vCPUs (Intel Xeon).", "r²SCAN+rVV10 single point, 2 runs (9 atoms, 32 k-points, spin-polarised): 14 to 18 s each on 4 vCPUs (Intel Xeon).", "r²SCAN+rVV10 relaxation, 2 runs (9 atoms): 17 s (3×3×3 k-mesh, 5 steps) and 34 s (32 k-points, 9 steps) on 4 vCPUs (Intel Xeon).", "r²SCAN+rVV10 relaxation (9 atoms, 144 k-points, 2 steps): 10 s on 16 vCPUs (Intel Xeon).", "r²SCAN+rVV10 single point with band energies (9 atoms, 36 k-points, bands at 80 k-points): 7 s on 16 vCPUs (Intel Xeon).", "r²SCAN+rVV10 single point with band energies, 2 runs (9 atoms, 36 k-points): 13 s (bands at 11 k-points) and 18 s (bands at 24 k-points) on 4 vCPUs (Intel Xeon).", "Together these used 13 vCPU-minutes."]}}